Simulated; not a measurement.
{"title": "The resistivity that dilute Hf adds to Mo", "method": "Plane-wave PAW DFT in our DFT code, at 570 eV with a Fermi–Dirac smearing of 0.1 eV. In a small cell of 64 sites, r²SCAN relaxed each defect from one or more shaken starts with no symmetry, and the lowest end was searched for lower electronic and magnetic states in each functional but LAK, which is run without spin, and only where r²SCAN finds no moment. A moment that gains under 0.01 eV is dropped. That form, and up to two within 0.2 eV of it, were then relaxed with their symmetry held in a large cell of 216 sites at the crystal's own lattice, which chose between them. The resistivity is that of a lone defect in the infinite metal, to all orders in the large cell's self-consistent potential (on 4×4×4 k-points), and is averaged over its equivalent sites and orientations. One at.% is one defect for each 100 of the crystal's atoms. PBEsol, RPBE and LAK take the same structure, scaled to their own volume of the crystal. It's the cold, dilute limit, with no phonons, clusters or Kondo effect, and with no spin–orbit coupling unless that is named.", "our tests": "In our r²SCAN tests on about ten symmetric defects in six good metals, a denser mesh or a smearing of 0.04 eV changed the resistivity by at most 2%, and a cell of half the size by at most 4% (or 5% for one very weak scatterer). On 28 impurities' places, about twice as many fresh starts of the same kinds found nothing lower by more than about 0.01 eV, but other kinds of start often did. The functionals' spread is no bound on the error. Where H, B, C, N, O, F, P, S, Cl or Ar stands for a host atom, it was also searched from farther off that site. That found a lower form or pair at about one site in five, as their records say. Other guests had that search only in a few roomy hosts. About 600 of the searched sites also had a wider search in VASP, which led to a still lower form or pair at about 4% of them, so some of the rest probably have one too.", "lab check": "This method passed its lab check on elemental metals. The main method differed from the measured residual resistivities of 67 solutes and vacancies, in 12 elemental metals, by 30% on average, where our limit for passing is 35%. The 6 vacancies were off by a factor of 1.6 on average (5 too high), and the 12 solutes in cobalt by a factor of 1.6 on average (11 too low). The worst was a magnetic solute, too low by a factor of 4.9 in r²SCAN, but within a quarter in three other functionals. The main method differed from 6 less certain values, among them Ru's only two, by a factor of 2.3 on average. We found no measurement for Rh, Ir or a compound.", "host": {"formula": "Mo", "structure": "bcc", "space group": "Im-3m (229)", "a, b and c in r²SCAN, Å": [3.151, 3.151, 3.151]}, "defects": [{"defect": "Hf on the Mo site", "the added resistivity in the dilute limit, in µΩ·cm per at.%, as a mean over directions": {"r²SCAN": 1.05, "PBEsol": 0.978, "RPBE": 1.02, "LAK": 1.2}, "the methods' range, as % of their mean": 21, "that resistivity from the small cell, in r²SCAN": {"relaxed": 1.01, "with the host's atoms left on their sites": 0.797, "relaxed, with spin–orbit coupling": 1.1}, "the relaxed defect, in r²SCAN": {"nearest atoms' distances from it, Å (and those of their sites in the perfect crystal)": ["8 Mo at 2.78 (2.73)", "6 Mo at 3.16 (3.15)"], "largest move of a host atom, Å": 0.05, "swelling of the crystal at a fixed number of sites, Å³, from the stress": 4.2, "Bader charge, e": 1.18}, "search": {"starts": 1}}], "series": ["The resistivity of Hf in place of an atom in conductors for wiring", "The resistivity of foreign atoms on the Mo site of Mo"], "structures, in r²SCAN": {"crystal": {"primitive vectors, Å": [[-1.5755, 1.5755, 1.5755], [1.5755, -1.5755, 1.5755], [1.5755, 1.5755, -1.5755]], "atoms, Å": ["Mo 0 0 0"], "supercell, in primitive vectors": [[6, 0, 0], [0, 6, 0], [0, 0, 6]]}, "Hf on the Mo site": {"place in the crystal, Å": [0.0, 0.0, 0.0], "nearest atoms, from there": ["Hf 0 0 0", "Mo 1.605 1.605 -1.605", "Mo -1.605 -1.605 1.605", "Mo 1.605 -1.605 1.605", "Mo -1.605 1.605 -1.605", "Mo -1.605 1.605 1.605", "Mo 1.605 1.605 1.605", "Mo 1.605 -1.605 -1.605", "Mo -1.605 -1.605 -1.605", "Mo 3.16 0 0", "Mo -3.16 0 0", "Mo 0 3.16 0", "Mo 0 0 3.16", "Mo 0 -3.16 0", "Mo 0 0 -3.16", "Mo 0 -3.159 3.159", "Mo 0 3.159 -3.159", "Mo -3.159 0 3.159", "Mo 3.159 3.159 0", "Mo 3.159 0 3.159", "Mo -3.159 3.159 0", "Mo 0 3.159 3.159", "Mo 0 -3.159 -3.159", "Mo 3.159 0 -3.159", "Mo 3.159 -3.159 0", "Mo -3.159 0 -3.159", "Mo -3.159 -3.159 0"]}}, "run_times": ["r²SCAN relaxation of the perfect crystal in our DFT code (1 atoms): 5 s on 8 vCPUs (AMD EPYC).", "r²SCAN relaxations from several starts, without symmetry, in our DFT code (64 atoms): 542 s on 16 vCPUs (AMD EPYC).", "r²SCAN search for lower electronic states in our DFT code (64 atoms): 975 s on 16 vCPUs (AMD EPYC).", "PBEsol stresses of the perfect crystal, for its volume, in our DFT code (1 atoms): 10 s on 8 vCPUs (AMD EPYC).", "PBEsol search for lower electronic states in our DFT code (64 atoms): 282 s on 16 vCPUs (Intel Xeon).", "RPBE stresses of the perfect crystal, for its volume, in our DFT code (1 atoms): 6 s on 8 vCPUs (AMD EPYC).", "RPBE search for lower electronic states in our DFT code (64 atoms): 361 s on 16 vCPUs (AMD EPYC).", "r²SCAN relaxation in our DFT code (216 atoms): 145 s on 16 vCPUs (AMD EPYC).", "r²SCAN residual resistivity in our DFT code, 3 runs (64 to 216 atoms): 40 to 431 s each on 16 vCPUs (AMD EPYC).", "PBEsol residual resistivity in our DFT code (216 atoms): 392 s on 16 vCPUs (AMD EPYC).", "RPBE residual resistivity in our DFT code, in which at least one calculation stopped for want of memory: 892 s on 16 vCPUs (Intel Xeon).", "RPBE residual resistivity in our DFT code (216 atoms): 1,110 s on 32 vCPUs (Intel Xeon).", "LAK stresses of the perfect crystal, for its volume, in our DFT code (1 atoms): 7 s on 8 vCPUs (AMD EPYC).", "LAK residual resistivity in our DFT code, in which at least one calculation stopped for want of memory: 377 s on 16 vCPUs (AMD EPYC).", "LAK residual resistivity in our DFT code (216 atoms): 590 s on 32 vCPUs (Intel Xeon).", "r²SCAN+SOC residual resistivity in our DFT code (64 atoms): 286 s on 16 vCPUs (AMD EPYC).", "r²SCAN single point on the perfect supercell in our DFT code, 2 runs (64 to 216 atoms): 11 to 58 s each on 16 vCPUs (AMD EPYC).", "PBEsol single point on the perfect supercell in our DFT code (216 atoms): 51 s on 16 vCPUs (AMD EPYC).", "RPBE single point on the perfect supercell in our DFT code (216 atoms): 58 s on 16 vCPUs (AMD EPYC).", "r²SCAN stresses of the perfect crystal, for its volume, in our DFT code (1 atoms): 6 s on 8 vCPUs (AMD EPYC)."]}